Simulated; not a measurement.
{"formula": "Nb3Rh", "space_group": "Pm-3n", "property": "shifts of the vibrations at Γ with pressure", "method": {"name": "harmonic modes at Γ, from force constants by perturbation theory in r²SCAN, in cells with 2% less and more volume, with the shape and atoms relaxed", "program": "The DFT code, with our own scripts for the modes and their slopes", "known_error": "In our only test on a metal, Sb, the slope was nearly twice the measured one, while in 14 insulators without moments, half of 62 measured slopes, all under 10 cm⁻¹ per GPa, were met within 0.4."}, "notes": ["A Grüneisen parameter is −d ln ν/d ln V, and a slope is that times the frequency over the bulk modulus, both at zero pressure and 0 K.", "In our tests, two codes' Grüneisen parameters differed by up to 0.15 for lines above 170 cm⁻¹, and mostly by up to 0.4 for those from 90 to 150, and none under 90 was compared. For a line near 90 cm⁻¹ that pressure softens fast, they were −5.9 and −4.4.", "The k-points can move a metal's low modes far: in our tests a denser mesh raised one by half in one metal, and made a large imaginary one real in another."], "caution": "Some of these results are doubtful; see the notes after them.", "structure": {"cell": {"a": 5.149}, "sites": [["Nb", "6c", 0.25, 0, 0.5], ["Rh", "2a", 0, 0, 0]], "relaxed_in": "r²SCAN", "starting_structure": "a measured one from the Crystallography Open Database"}, "values": {"highest_mode_slope_cm-1_per_GPa": 0.7, "highest_mode_gruneisen_parameter": 0.48, "least_gruneisen_parameter_of_modes_from_50_cm-1": 0.48, "modes": [{"frequency_cm-1": 110, "symmetry": "T1u", "allowed_in": "infrared", "gruneisen_parameter": 1.3, "slope_cm-1_per_GPa": 0.7, "kinetic_energy_and_motion": "Nb 97%"}, {"frequency_cm-1": 125, "symmetry": "T2u", "allowed_in": "neither Raman nor infrared", "gruneisen_parameter": 0.5, "slope_cm-1_per_GPa": 0.3, "kinetic_energy_and_motion": "Rh 78%, Nb 22%"}, {"frequency_cm-1": 156, "symmetry": "T1g", "allowed_in": "neither Raman nor infrared", "gruneisen_parameter": 0.8, "slope_cm-1_per_GPa": 0.6, "kinetic_energy_and_motion": "Nb 100%"}, {"frequency_cm-1": 168, "symmetry": "T1u", "allowed_in": "infrared", "gruneisen_parameter": 2.3, "slope_cm-1_per_GPa": 1.9, "kinetic_energy_and_motion": "Rh 70%, Nb 30%"}, {"frequency_cm-1": 196, "symmetry": "T2g", "allowed_in": "Raman", "gruneisen_parameter": 0.97, "slope_cm-1_per_GPa": 0.9, "kinetic_energy_and_motion": "Nb 100%"}, {"frequency_cm-1": 210, "symmetry": "T2u", "allowed_in": "neither Raman nor infrared", "gruneisen_parameter": 2.33, "slope_cm-1_per_GPa": 2.3, "kinetic_energy_and_motion": "Nb 78%, Rh 22%"}, {"frequency_cm-1": 281, "symmetry": "Eg", "allowed_in": "Raman", "gruneisen_parameter": 1.14, "slope_cm-1_per_GPa": 1.5, "kinetic_energy_and_motion": "Nb 100%"}, {"frequency_cm-1": 305, "symmetry": "A2g", "allowed_in": "neither Raman nor infrared", "gruneisen_parameter": 0.48, "slope_cm-1_per_GPa": 0.7, "kinetic_energy_and_motion": "Nb 100%"}], "bulk_modulus_GPa": 213}, "ground_state": {"method": "r²SCAN", "program": "dft", "energy_above_hull_meV_per_atom": 0, "magnetic_order": "none"}, "notes_on_the_results": {"notes": ["If it's really a metal, free electrons largely hide the infrared lines.", "A separate calculation of its harmonic spectrum, by frozen waves, found no imaginary mode at its own wavevectors."]}, "run_times": {"this_property": ["r²SCAN relaxation in a fixed cell, 3 runs (8 atoms, 686 k-points, 1 step): 11 to 12 s each on 4 vCPUs (AMD EPYC), summing to 35 s.", "r²SCAN DFPT Γ-point phonons with their ground state, 3 runs (8 atoms, 686 k-points): 94 s to 3.0 min each on 16 vCPUs, summing to 7.4 min.", "Together these used 2.0 vCPU-hours."]}}